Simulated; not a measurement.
{"molecule": "W(CO)5(NCMe)", "what": "The cross section and rate for the ionisation of (acetonitrile)pentacarbonyltungsten by electrons, with its polarisability, in the gas", "formula": "C7H3NO5W", "ligands": {"CO": "carbonyl", "NCMe": "acetonitrile"}, "about": "Each species is calculated as one molecule in vacuum, in its lowest form found. Molecules are chosen to fill series, and some have never been made.", "series": ["The ions of W(CO)5L (L neutral), in the gas"], "method": {"structure": "The lowest form found of the neutral, a singlet, from starts that the learned potential OrbMol-v2 proposed. It was relaxed in ωB97X-D3(BJ), in PySCF.", "cross_section": "The binary-encounter-Bethe (BEB) model of Kim and Rudd (Phys. Rev. A 50, 3954), a formula with no fitted constant, on the binding and kinetic energies of Hartree–Fock orbitals from PySCF 2.15.1. Those are in def2-TZVP. The level with the largest share (100%) of the orbital that ωB97X-D3(BJ)'s ion lacks is moved to ωB97M-V's vertical ionisation energy, as is any that lies above that, and the others keep Hartree–Fock's energies, which are often too deep. The rates depend strongly on those levels, so they're rougher than the peak. It's the total over all the ions that a collision gives, but leaves out excitation followed by autoionisation. Orbitals of like energies are listed together. Atoms beyond Ne have that basis uncontracted, and SBKJC core potentials, after Huo and Kim (Chem. Phys. Lett. 319, 576). Ionisation from those cores is left out.", "on_G₀W₀'s_levels": "The same sum, on ωB97X-D3(BJ)'s orbitals in that basis, with their binding energies from PySCF's G₀W₀ (density-fitted, by analytic continuation), and with no level moved. Each estimates a band of the photoelectron spectrum, without spin–orbit coupling, though beyond about 20 eV a real band often breaks up into satellites. Levels that DFT puts deeper than 40 eV only keep DFT's energies, and are marked so. A level's make-up is Löwdin's, in the free atoms' orbitals.", "dipole_and_polarisability": "ωB97M-V without its VV10 term, in PySCF, with all electrons in x2c-TZVPPall and diffuse functions. The polarisability is the electronic part alone, from the dipole in small static fields."}, "checks_against_measurements": ["On 1 measured peak cross section of a transition metal's compound, BEB on Hartree–Fock's levels is off by 0.30 Å² (2.0%), but that is too few to judge. BEB on G₀W₀'s levels is off by 9.7%.", "The rates, and the cross sections away from the peak, aren't checked.", "On 23 measured first photoelectron bands of transition metals' compounds (mostly closed shells), G₀W₀ is off by a mean of 0.25 eV (2.6%) and at most 0.7 eV, which passes the limit of 5% that was set beforehand. Their deeper levels aren't checked.", "On 16 measured polarisabilities (of hydrides, halides, three metallocenes and OsO4), ωB97M-V is off by a mean of 0.31 Å³ (3.6%), which passes the limit of 6% that was set beforehand, as do its trends. It had no case like this one, so this counts as unchecked."], "doubts": ["Some of these results are doubtful; see the notes after them."], "vertical_ionisation_energy_eV": {"ωB97M-V": 7.12, "PBE0-D3(BJ)": 7.48, "r²SCAN-D4": 7.58, "B2GP-PLYP-D3(BJ)": 7.54}, "Hartree–Fock_orbitals_[binding_eV,kinetic_eV,electrons]": [[7.6, 40.0, 4, "moved to the ionisation energy"], [8.0, 39.2, 2], [14.5, 39.9, 4], [15.7, 51.8, 6], [16.2, 51.7, 4], [16.9, 52.7, 8], [17.2, 49.7, 10], [18.1, 49.2, 2], [18.2, 27.1, 4], [19.0, 49.8, 2], [20.4, 50.7, 2], [20.9, 62.5, 2], [21.4, 69.6, 6], [22.4, 54.7, 2], [29.4, 38.2, 2], [35.2, 60.8, 2], [39.5, 76.8, 2], [40.6, 77.4, 8], [52.1, 48.8, 6], [92.0, 36.3, 2], [308.9, 436.1, 14], [425.6, 602.0, 2], [561.4, 794.4, 10]], "BEB_cross_section_Å²": {"8 eV": 0.452, "10 eV": 1.89, "12 eV": 3.15, "15 eV": 4.68, "20 eV": 8.36, "30 eV": 15.8, "50 eV": 22.6, "70 eV": 24.7, "100 eV": 24.7, "200 eV": 20.6, "500 eV": 12.6, "1000 eV": 7.76}, "its_peak": {"eV": 84, "Å²": 25.0}, "BEB_rate_coefficient_for_Maxwellian_electrons_m³_per_s": {"kT = 2 eV": {"value": 1.9e-15, "with_the_methods'_highest_and_lowest_ionisation_energies": [1.5e-15, 1.9e-15]}, "kT = 3 eV": {"value": 8.9e-15, "with_the_methods'_highest_and_lowest_ionisation_energies": [7.5e-15, 8.9e-15]}, "kT = 5 eV": {"value": 4e-14, "with_the_methods'_highest_and_lowest_ionisation_energies": [3.6e-14, 4e-14]}, "kT = 10 eV": {"value": 1.7e-13, "with_the_methods'_highest_and_lowest_ionisation_energies": [1.6e-13, 1.7e-13]}}, "on_G₀W₀'s_levels": {"G₀W₀_levels_[binding_eV,kinetic_eV,electrons,make-up]": [[7.2, 43.1, 4, "60% W 5d, 22% O 2p"], [7.6, 42.9, 2, "59% W 5d, 25% O 2p"], [13.3, 46.9, 4, "33% C 2p, 26% N 2p"], [13.6, 54.3, 2, "27% O 2p, 23% C 2s"], [13.8, 46.7, 4, "29% C 2p, 23% N 2p"], [14.4, 53.3, 4, "64% O 2p, 30% C 2p"], [14.9, 50.4, 2, "30% W 5d, 25% O 2p"], [15.1, 53.9, 10, "66% O 2p, 29% C 2p"], [15.4, 50.2, 8, "50% O 2p, 30% C 2p"], [16.4, 55.1, 2, "34% O 2p, 20% N 2p"], [17.0, 27.9, 4, "62% C 2p, 25% H 1s"], [17.6, 63.5, 2, "42% O 2p, 20% C 2s"], [18.2, 69.6, 6, "53% O 2p, 20% O 2s"], [18.3, 47.1, 2, "36% C 2p"], [18.8, 50.9, 2, "29% C 2s, 21% O 2p"], [25.9, 39.6, 2, "48% C 2s, 24% C 2p"], [29.9, 61.8, 2, "43% N 2s, 28% C 2s"], [33.1, 78.0, 2, "58% O 2s"], [34.0, 78.6, 8, "58% O 2s"], [47.1, 49.1, 6, "96% W 5p", "DFT's"], [82.7, 37.0, 2, "93% W 5s", "DFT's"], [282.4, 435.4, 14, "99% C 1s", "DFT's"], [394.0, 601.3, 2, "99% N 1s", "DFT's"], [524.7, 793.7, 10, "100% O 1s", "DFT's"]], "BEB_cross_section_Å²": {"8 eV": 0.46, "10 eV": 1.85, "12 eV": 3.07, "15 eV": 4.92, "20 eV": 10.5, "30 eV": 19.1, "50 eV": 26.7, "70 eV": 28.8, "100 eV": 28.6, "200 eV": 23.6, "500 eV": 14.3, "1000 eV": 8.79}, "its_peak": {"eV": 81, "Å²": 29.0}, "BEB_rate_coefficient_for_Maxwellian_electrons_m³_per_s": {"kT = 2 eV": 1.9e-15, "kT = 3 eV": 9.5e-15, "kT = 5 eV": 4.5e-14, "kT = 10 eV": 2e-13}, "agreement": "Its first level, at 7.19 eV, is within 1% of ωB97M-V's vertical ionisation energy without its spin–orbit shift. Its peak is 16% above that on Hartree–Fock's levels, and its rate at kT = 3 eV is 7% above theirs."}, "in_ωB97M-V": {"dipole_moment_D": 8.65, "mean_polarisability_Å³": 25.2}, "atoms_in_ωB97X-D3(BJ)_Å": "W 0.000 0.000 0.000; C 0.846 1.405 -1.245; O 1.324 2.206 -1.908; C 1.841 -0.887 0.250; O 2.869 -1.361 0.417; C -1.834 0.909 -0.219; O -2.847 1.434 -0.316; C 0.382 1.183 1.560; O 0.602 1.866 2.462; C -0.836 -1.377 1.282; O -1.293 -2.121 2.023; C -0.921 -2.849 -3.759; C -0.640 -1.984 -2.616; N -0.421 -1.304 -1.719; H -1.316 -3.813 -3.407; H -1.665 -2.370 -4.412; H 0.003 -3.022 -4.329", "notes_on_the_results": {"doubts": ["ωB97M-V lies 0.36 eV outside the other functionals' range for the vertical ionisation energy, so the main value is unsure. In smaller compounds of transition metals where it did so, CCSD(T) usually lay towards the others."]}, "run_times": ["ωB97X-D3(BJ) relaxations of a neutral species, with its vibrations, and its single points in four functionals and with spin–orbit coupling, and its ions at that structure, its Hartree–Fock orbitals and its dipole in small fields, in PySCF (17 atoms): 1,820 s on 16 vCPUs (AMD EPYC).", "ωB97X-D3(BJ) single points of a neutral and its cation, with the neutral's Hartree–Fock orbitals and G0W0 levels, in PySCF (17 atoms): 361 s on 16 vCPUs (AMD EPYC)."]}